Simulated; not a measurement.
{"formula": "BaCo2(PO4)2", "space_group": "R-3", "property": "surface energy and band edges", "of": {"face": "(0 0 0 1)", "termination": "half a plane of Ba, with O at 0.63 Å beneath it as cut"}, "method": {"name": "r²SCAN+U (U = 2.3 eV on Co) on a slab, with HSE06 for the band edges that are marked so", "program": "dft", "known_error": "Magnets with a gap are untested, and on ten faces of other crystals ionisation energies were on average 0.8 eV too low in r²SCAN and 0.4 eV off in HSE06, and up to 1.7 and 1.1 too low. No slab in those tests had a U."}, "notes": ["The slab was started in the crystal's magnetic order, and no other was tried at the face.", "The moments are sizes, for each element's outermost atoms, however deep those lie. Each is within a sphere whose radius is about 0.4 of its atom's shortest bond, so a change in that bond at the face changes the value by that alone.", "The cut leaves half of one plane on each side, and a face that ends in a whole plane can have very different values.", "The cut breaks 29.3 Ba–O (2.88 to 3.13 Å) bonds per nm², for the two new faces together.", "In the slab's middle, the orbitals that have a U started from the crystal's own filling. Near its faces they went on from a thinner slab's, which had started from that too. The free atoms were slightly shaken. The outer ions' other fillings weren't searched, and one may lie lower.", "The slab is bare and stoichiometric. A learned potential (PET-OMat) chose its cut and starting positions, from which r²SCAN+U relaxed it, with its middle held. A reconstruction may have been missed.", "The remaining notes are on the crystal's structure and ground state.", "In our tests on oxides, the gap in r²SCAN with a U missed measured ones by 0.5 eV on average, and was about as often too wide as too narrow.", "r²SCAN+U can choose the wrong magnetic order, or give one to a crystal that really has none."], "caution": "Some of these results are doubtful; see the notes after them.", "values": {"surface_energy_J_per_m2": 0.71, "ionisation_energy_eV": 4.27, "electron_affinity_eV": 1.41, "ionisation_energy_hse06_eV": 4.76, "electron_affinity_hse06_eV": 0.8, "gap_at_face_eV": 2.86, "tensile_surface_stress_averaged_over_directions_N_per_m": -0.3, "outer_atoms_move_out_from_slab_middle_A": {"Ba": -0.46}, "moment_within_spheres_of_topmost_atoms_μB": {"Co": 2.62}, "their_moment_within_spheres_in_the_crystal_μB": {"Co": 2.63}}, "structure": {"cell": {"a": 4.86, "c": 23.264}, "sites": [["Ba", "3a", 0, 0, 0], ["Co", "6c", 0, 0, 0.1703], ["P", "6c", 0, 0, 0.4256], ["O", "6c", 0, 0, 0.3605], ["O", "18f", 0.0116, 0.309, 0.5526]], "relaxed_in": "r²SCAN+U (U = 2.3 eV on Co)", "starting_structure": "a measured one from the Crystallography Open Database", "slab": {"atoms": 78, "thickness_A": 23.3, "surface_cell": {"a": 4.86, "b": 8.42, "gamma": 90.0}}}, "ground_state": {"method": "r²SCAN+U", "program": "dft", "energy_above_hull_meV_per_atom": 0, "magnetic_order": "ferromagnetic", "kind_of_order_is_decided_in_this_method": false}, "notes_on_the_results": {"notes": ["Those differ slightly, which adds to the error of any difference between the runs, and can by itself fail a check.", "In HSE06 the crystal and the slab may have their open shells in different states, so its band edges are less sure.", "Another cut of this face gives 0.98 J/m².", "The remaining notes are on the crystal's structure and ground state.", "The magnetic order is undecided, since the lowest states are too close to rank with confidence."]}, "run_times": {"this_property": ["The learned potential PET-OMat, first guess at the structure, which DFT may not use (13 atoms): 9 s on 4 vCPUs (AMD EPYC).", "The learned potential PET-OMat, screening and relaxations of candidate slabs, 4 runs: from 74 s (at most 96 atoms, 1 face) to 5.4 min (at most 96 atoms, 12 faces) on 16 vCPUs (AMD EPYC), summing to 13 min.", "r²SCAN+U relaxation in a fixed cell, 12 runs (spin-polarised): from 31 s (13 atoms, 100 k-points, 5 steps) to 7.1 min (78 atoms, 8 k-points, cell with vacuum, 7 steps) on 16 vCPUs, summing to 24 min.", "r²SCAN+U single point, 3 runs (13 atoms, spin-polarised): from 20 s (80 k-points) to 26 s (100 k-points) on 4 vCPUs (Intel Xeon), summing to 72 s.", "r²SCAN+U single point, 13 runs (spin-polarised): from 16 s (26 atoms, 25 k-points, cell with vacuum) to 2.6 min (78 atoms, 10 k-points, cell with vacuum) on 16 vCPUs, summing to 14 min.", "r²SCAN+U single point with band energies, 4 runs (spin-polarised, cell with vacuum): from 84 s (39 atoms, 25 k-points, bands at 38 k-points) to 8.8 min (78 atoms, 15 k-points, bands at 29 k-points) on 16 vCPUs, summing to 24 min.", "r²SCAN+U single point with band energies (13 atoms, 49 k-points, bands at 1 k-point, spin-polarised): 8 s on 4 vCPUs (Intel Xeon).", "HSE06 single point with band energies (13 atoms, 49 k-points, bands at 2 k-points, spin-polarised): 70 s on 16 vCPUs (AMD EPYC).", "PBEsol+U single point (13 atoms, 25 k-points, spin-polarised): 7 s on 4 vCPUs (Intel Xeon).", "PBEsol+U search for the lowest filling of the orbitals (13 atoms, 25 k-points, spin-polarised, light settings): 2.1 min on 4 vCPUs (Intel Xeon).", "PBEsol+U single point, 3 runs (13 atoms, 25 k-points, spin-polarised): 5 to 26 s each on 4 vCPUs (Intel Xeon), summing to 48 s.", "HSE06 single point with band energies (13 atoms, 49 k-points, bands at 2 k-points, spin-polarised): 46 s on 16 vCPUs (Intel Xeon).", "HSE06 single point, 3 runs (spin-polarised, cell with vacuum): from 33 min (26 atoms, 9 k-points) to 2.3 h (52 atoms, 6 k-points) on 16 vCPUs, summing to 4.1 h.", "HSE06 single point, unfinished (52 atoms, 6 k-points, spin-polarised, cell with vacuum): 5.0 h on 16 vCPUs (Intel Xeon).", "Together these used 167 vCPU-hours.", "These runs were for 4 cuts of its faces together."]}}